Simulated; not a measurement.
{"property": "hyperfine couplings of a paramagnetic defect, as ESR and ENDOR would see them", "host": "β-Ga₂O₃", "formula": "Ga2O3", "defect": "Si on a site of Ga next to Zn on a site of Ga", "symbol": "Si_Ga–Zn_Ga", "charge": 1, "spin_S": "1/2", "lies_on": "site 1 of Ga's 2 kinds (4 O at a mean 1.84 Å in the crystal) and site 1 of Ga's 2 kinds (4 O at a mean 1.84 Å in the crystal)", "method": "Every coupling is calculated by DFT, and not measured, in the plane-wave PAW program VASP 6.6.1 (a patched build), with the tensors as in Szász, Hornos, Marsman and Gali (Phys. Rev. B 88, 075202). Each is under its method's name: the screened hybrid HSE06; DD-PBE0, an unscreened hybrid with a share of 1/ε∞ = 0.265 of exact exchange (with ε∞ from r²SCAN in our DFT code); the meta-GGA r²SCAN; or the GGA PBEsol. With less exact exchange a trapped carrier tends to spread further. The cell has 170 sites, on r²SCAN's lattice from our DFT code, with the Γ point alone, a cutoff of 405 eV and the PAW files Ga_d_GW, O, Si_GW and Zn_GW. The starting structure and the spin came from an earlier search over sites, shapes and spins, in r²SCAN and HSE06 in our DFT code. HSE06 relaxed it at that spin, aiming at forces under 0.05 eV/Å. Each method was then made self-consistent at that one structure and spin, from HSE06's orbitals. The contact term includes VASP's perturbative term for the core's polarisation at O, which VASP finds with a GGA's potential in every method. It leaves out the frozen core's polarisation at Ga, Si and Zn. The calculation is scalar-relativistic, with no spin–orbit coupling, and so has no g shift and no orbital term. It has no vibrations either. Nuclear spins, moments and abundances are from EasySpin's table, after Stone (IAEA INDC(NDS)-0658 and 0650). For Zn the quadrupole moment is from Stone's later table (INDC(NDS)-0833).", "lab_check": "For nuclei other than transition-metal guests' own, the method passed its check against 73 measured couplings of 45 centres: HSE06's median error in a coupling's size was 7%, with 65 within 30%. DD-PBE0's was 7%, r²SCAN's 10% and PBEsol's 19%. HSE06's median error in 16 measured quadrupole couplings' sizes was 8%, and 58 of 71 centres had the point group of their source's model. Signs weren't checked, and many of the measured values were read from abstracts or from others' tables. Another 8 measured centres have no finished calculation.", "known_error": "In tests in HSE06 on a few centres, the largest coupling of the atom with the most spin changed by up to 7% in a cell twice as large (5 centres, in SiC, AlN, Si₃N₄ and HfO₂), by up to 3% with a higher cutoff and finer grids (9 centres), and by under 1% when relaxed further (10). In the first two of those tests, weaker couplings changed by up to 11% and 6%. All of those were at the Γ point. For five more centres in smaller cells of InGaZnO₄, In₂O₃ and ZnO, three of them at a mean-value point, the higher cutoff and finer grids changed none by over 4%. In narrower gaps the spin reaches further, and the errors are larger: for Se⁺ in Si, in PBEsol, 512 sites on a mesh changed the nearest Si's coupling by about 20%, and a weaker one by over a factor of two. Each PAW file was tested on a few small radicals or free ions, against all-electron X2C in PySCF in the same functional, with the coupling's operator by our own code. Each isotope below has VASP's error in a for the worst test with s-like spin, and for the worst with pure p or d spin, whose a comes from polarisation alone, where there was such a test. Those errors are percentages of the all-electron HSE06 value, and a positive one lies on the side away from zero. With p or d spin, much of r²SCAN's and PBEsol's difference from HSE06 in a is this error in the core's treatment, so b and the atoms' spins compare the functionals more fairly. The field gradients weren't tested in that way. Quadrupole couplings of B, Zn, Ga, Ge and In may be somewhat off. Searching 61 defects again, with three times the random moves, found a lower state at 7 of their 183 stable charges (4%).", "definitions": "Couplings are for H = S·A·I, with the state's whole spin S, and include the sign of the isotope's magnetic moment. The isotropic part a is the contact term. The axial part b is half of the dipolar principal value of largest size, so an axial tensor has a + 2b along its axis and a − b across it. At g = 2, 28.0 MHz splits a line by 1 mT. Vzz is the electric field gradient's principal value of largest size, and η is |Vxx − Vyy|/|Vzz|. In the methods other than HSE06, b and Vzz are from the principal values whose axes lie nearest to HSE06's. An atom's spin is the net spin, in electrons, of all the space that is nearer to it than to any other atom, so a vacancy's is shared among its neighbours. The parts by angular momentum are those within its PAW sphere, which misses much of a diffuse orbital and can take in some of a neighbour's. Places are in Å from the defect's middle. They and the axes are in the Cartesian frame of the primitive cell below. A small v is a vacancy.", "structure_in_HSE06": {"in_words": "One Si lies on a 4-fold site of Ga, with 4 O at 1.63 to 1.66 Å. One Zn lies on a 4-fold site of Ga, with 4 O at 1.88 to 2.02 Å. Those two atoms are 2.95 Å apart.", "atoms_as_element_x_y_z_spin": ["Si 0.07 1.47 0.00 0.00", "Zn -0.07 -1.47 0.00 0.00", "O 0.99 0.17 0.28 0.00", "O -0.37 1.46 -1.60 0.00", "O 0.94 2.86 0.25 0.00", "O -1.18 1.48 1.10 0.00", "O -0.42 -1.59 -1.84 0.01", "O -1.38 -1.58 1.39 0.00", "O 1.00 -3.13 0.48 0.72", "O 0.50 -3.12 2.83 0.22"]}, "spin_on_all_atoms_by_element": {"HSE06": {"Ga": -0.02, "O": 1.02, "Si": 0.0, "Zn": 0.0}, "DD-PBE0": {"Ga": -0.02, "O": 1.02, "Si": 0.0, "Zn": 0.0}, "r²SCAN": {"Ga": -0.02, "O": 1.01, "Si": 0.0, "Zn": 0.01}, "PBEsol": {"Ga": -0.01, "O": 1.0, "Si": 0.0, "Zn": 0.01}}, "isotopes": {"⁶⁷Zn": {"I": "5/2", "γ/2π_MHz/T": 2.669, "Q_barn": 0.122, "natural_abundance_percent": 4.1, "tests_on_radicals": {"with s-like spin": {"all_electron_a_in_HSE06_MHz": 577, "VASP's_error_percent": {"HSE06": -2, "r²SCAN": -1, "PBEsol": 0}}, "VASP's_error_in_b_in_HSE06_percent": 3}}, "²⁹Si": {"I": "1/2", "γ/2π_MHz/T": -8.465, "natural_abundance_percent": 4.6832, "tests_on_radicals": {"with s-like spin": {"all_electron_a_in_HSE06_MHz": -416, "VASP's_error_percent": {"HSE06": 1, "r²SCAN": -5, "PBEsol": 2}}, "with pure p spin": {"all_electron_a_in_HSE06_MHz": -145, "VASP's_error_percent": {"HSE06": 3, "r²SCAN": -15, "PBEsol": 8}}, "VASP's_error_in_b_in_HSE06_percent": -1}}, "¹⁷O": {"I": "5/2", "γ/2π_MHz/T": -5.774, "Q_barn": -0.0256, "natural_abundance_percent": 0.038, "tests_on_radicals": {"with s-like spin": {"all_electron_a_in_HSE06_MHz": -275, "VASP's_error_percent": {"HSE06": 3, "r²SCAN": 15, "PBEsol": 6}}, "with pure p spin": {"all_electron_a_in_HSE06_MHz": -58.8, "VASP's_error_percent": {"HSE06": 5, "r²SCAN": 69, "PBEsol": 19}}, "VASP's_error_in_b_in_HSE06_percent": 2}}, "⁶⁹Ga": {"I": "3/2", "γ/2π_MHz/T": 10.248, "Q_barn": 0.171, "natural_abundance_percent": 60.108, "tests_on_radicals": {"with s-like spin": {"all_electron_a_in_HSE06_MHz": 1783, "VASP's_error_percent": {"HSE06": -1, "r²SCAN": -3, "PBEsol": 0}}, "with pure p spin": {"all_electron_a_in_HSE06_MHz": -310, "VASP's_error_percent": {"HSE06": 22, "r²SCAN": 31, "PBEsol": 5}}, "VASP's_error_in_b_in_HSE06_percent": -2}}}, "about_the_shells": "No symmetry was imposed on the runs. The approximate point group has those of the crystal's operations that keep the nearby atoms within 0.07 Å (0.2 Å in a flexible network, if its bonds match), and the main spins and their couplings within 15%, in HSE06 or on a mesh if one was run. Spins and tensors are averaged over it, since the supercell and its k-point often have less symmetry than the defect. Where they split like nuclei by more than that, the group found is too low. A shell is the nuclei of one element that lie about as far from the defect's middle and whose principal values match within about 5% of the largest, by symmetry or by chance. Its values are their mean, and its place, neighbours and axis are those of one of them. Only the defect's own atoms, those with the most spin and the most strongly coupled are given, and none that lies nearly as close to the defect's image in the next cell. The values are for one frozen structure, whose spin can be gathered on fewer atoms than ESR finds. A real centre that hops or tunnels between like distortions shows their average, and one on another of the host's sites may differ.", "approximate_point_group": "C1", "shells": [{"nucleus": "⁶⁷Zn", "count": 1, "role": "the defect's own", "place_Å": "-0.07 -1.47 0.00", "from_the_nearest_atom_with_the_most_spin_Å": 2.02, "neighbours": "4 O at 1.88 to 2.02 Å", "spin_on_each_atom": {"HSE06": 0.002, "DD-PBE0": 0.002, "r²SCAN": 0.01, "PBEsol": 0.014}, "spin_in_its_sphere_in_HSE06": {"s": -0.003, "p": -0.005, "d": 0.01}, "isotropic_a_MHz": {"HSE06": -12.0, "DD-PBE0": -11.9, "r²SCAN": -13.4, "PBEsol": -11.1}, "axial_b_MHz": {"HSE06": -1.13, "DD-PBE0": -1.1, "r²SCAN": -1.9, "PBEsol": -2.09}, "principal_values_in_HSE06_MHz": [-14.3, -11.2, -10.6], "axis_of_b_in_HSE06": "0.66 0.75 0.06", "quadrupole_coupling_eQVzz/h_MHz": {"HSE06": -22.1, "DD-PBE0": -22.3, "r²SCAN": -20.2, "PBEsol": -19.0}, "η_in_HSE06": 0.8}, {"nucleus": "²⁹Si", "count": 1, "role": "the defect's own", "place_Å": "0.07 1.47 0.00", "from_the_nearest_atom_with_the_most_spin_Å": 4.72, "neighbours": "4 O at 1.63 to 1.66 Å", "spin_on_each_atom": {"HSE06": 0.0, "DD-PBE0": 0.0, "r²SCAN": 0.0, "PBEsol": 0.0}, "isotropic_a_MHz": {"HSE06": 0.15, "DD-PBE0": 0.16, "r²SCAN": 0.22, "PBEsol": 0.3}, "axial_b_MHz": {"HSE06": -0.13, "DD-PBE0": -0.13, "r²SCAN": -0.12, "PBEsol": -0.12}, "principal_values_in_HSE06_MHz": [0.3, 0.26, -0.1], "axis_of_b_in_HSE06": "-0.12 0.98 -0.14"}, {"nucleus": "¹⁷O", "count": 1, "role": "the one with the most spin in HSE06", "place_Å": "1.00 -3.13 0.48", "neighbours": "2 Ga at 1.91 to 2.03 Å and 1 Zn at 2.02 Å", "spin_on_each_atom": {"HSE06": 0.724, "DD-PBE0": 0.738, "r²SCAN": 0.627, "PBEsol": 0.523}, "spin_in_its_sphere_in_HSE06": {"s": 0.014, "p": 0.602}, "isotropic_a_MHz": {"HSE06": -69.3, "DD-PBE0": -70.8, "r²SCAN": -96.4, "PBEsol": -35.2}, "core's_part_of_a_in_HSE06_MHz": 97.1, "axial_b_MHz": {"HSE06": -113, "DD-PBE0": -115, "r²SCAN": -98.6, "PBEsol": -80.4}, "principal_values_in_HSE06_MHz": [-295, 43.7, 43.2], "axis_of_b_in_HSE06": "-0.24 -0.03 0.97", "quadrupole_coupling_eQVzz/h_MHz": {"HSE06": -9.82, "DD-PBE0": -10.1, "r²SCAN": -7.58, "PBEsol": -4.91}, "η_in_HSE06": 0.29}, {"nucleus": "¹⁷O", "count": 1, "place_Å": "0.50 -3.12 2.83", "from_the_nearest_atom_with_the_most_spin_Å": 2.4, "neighbours": "3 Ga at 1.87 to 2.01 Å", "spin_on_each_atom": {"HSE06": 0.22, "DD-PBE0": 0.213, "r²SCAN": 0.243, "PBEsol": 0.25}, "spin_in_its_sphere_in_HSE06": {"s": 0.008, "p": 0.194}, "isotropic_a_MHz": {"HSE06": -51.1, "DD-PBE0": -51.4, "r²SCAN": -56.8, "PBEsol": -33.9}, "core's_part_of_a_in_HSE06_MHz": 32.0, "axial_b_MHz": {"HSE06": -37.4, "DD-PBE0": -36.3, "r²SCAN": -40.3, "PBEsol": -39.7}, "principal_values_in_HSE06_MHz": [-126, -13.7, -13.6], "axis_of_b_in_HSE06": "-0.22 0.01 0.97", "quadrupole_coupling_eQVzz/h_MHz": {"HSE06": 1.52, "DD-PBE0": 1.65, "r²SCAN": 1.16, "PBEsol": 1.22}, "η_in_HSE06": 0.01}, {"nucleus": "⁶⁹Ga", "count": 1, "place_Å": "-0.02 -4.67 0.01", "from_the_nearest_atom_with_the_most_spin_Å": 1.91, "neighbours": "4 O at 1.81 to 1.91 Å", "spin_on_each_atom": {"HSE06": -0.006, "DD-PBE0": -0.006, "r²SCAN": -0.006, "PBEsol": -0.003}, "spin_in_its_sphere_in_HSE06": {"s": -0.004, "p": -0.008, "d": 0.004}, "isotropic_a_MHz": {"HSE06": -66.8, "DD-PBE0": -66.8, "r²SCAN": -67.4, "PBEsol": -55.1}, "axial_b_MHz": {"HSE06": -0.98, "DD-PBE0": -0.99, "r²SCAN": -1.21, "PBEsol": -1.16}, "principal_values_in_HSE06_MHz": [-68.8, -66.7, -65.0], "quadrupole_coupling_eQVzz/h_MHz": {"HSE06": 29.3, "DD-PBE0": 29.8, "r²SCAN": 26.1, "PBEsol": 23.6}, "η_in_HSE06": 0.81}, {"nucleus": "⁶⁹Ga", "count": 1, "place_Å": "3.02 -3.10 0.66", "from_the_nearest_atom_with_the_most_spin_Å": 2.03, "neighbours": "6 O at 1.93 to 2.07 Å", "spin_on_each_atom": {"HSE06": -0.006, "DD-PBE0": -0.006, "r²SCAN": -0.006, "PBEsol": -0.004}, "spin_in_its_sphere_in_HSE06": {"s": -0.003, "p": -0.005}, "isotropic_a_MHz": {"HSE06": -48.9, "DD-PBE0": -48.7, "r²SCAN": -48.8, "PBEsol": -42.9}, "axial_b_MHz": {"HSE06": -0.18, "DD-PBE0": -0.18, "r²SCAN": -0.46, "PBEsol": -0.28}, "principal_values_in_HSE06_MHz": [-49.3, -48.9, -48.6], "axis_of_b_in_HSE06": "0.96 0.26 -0.07", "quadrupole_coupling_eQVzz/h_MHz": {"HSE06": 11.6, "DD-PBE0": 11.6, "r²SCAN": 11.0, "PBEsol": 11.1}, "η_in_HSE06": 0.86}, {"nucleus": "⁶⁹Ga", "count": 1, "place_Å": "1.44 -1.58 3.31", "from_the_nearest_atom_with_the_most_spin_Å": 3.26, "neighbours": "4 O at 1.82 to 1.87 Å", "spin_on_each_atom": {"HSE06": -0.003, "DD-PBE0": -0.002, "r²SCAN": -0.002, "PBEsol": -0.001}, "spin_in_its_sphere_in_HSE06": {"s": -0.002, "p": -0.003, "d": 0.001}, "isotropic_a_MHz": {"HSE06": -27.1, "DD-PBE0": -26.3, "r²SCAN": -33.3, "PBEsol": -28.6}, "axial_b_MHz": {"HSE06": 0.51, "DD-PBE0": 0.5, "r²SCAN": 0.71, "PBEsol": 0.82}, "principal_values_in_HSE06_MHz": [-28.0, -27.3, -26.1], "axis_of_b_in_HSE06": "-0.12 0.20 0.97", "quadrupole_coupling_eQVzz/h_MHz": {"HSE06": 19.5, "DD-PBE0": 19.5, "r²SCAN": 19.0, "PBEsol": 18.9}, "η_in_HSE06": 0.96}, {"nucleus": "⁶⁹Ga", "count": 1, "place_Å": "1.45 -4.65 3.32", "from_the_nearest_atom_with_the_most_spin_Å": 3.25, "neighbours": "4 O at 1.82 to 1.87 Å", "spin_on_each_atom": {"HSE06": -0.003, "DD-PBE0": -0.003, "r²SCAN": -0.003, "PBEsol": -0.001}, "spin_in_its_sphere_in_HSE06": {"s": -0.001, "p": -0.003, "d": 0.001}, "isotropic_a_MHz": {"HSE06": -25.4, "DD-PBE0": -24.6, "r²SCAN": -31.1, "PBEsol": -26.9}, "axial_b_MHz": {"HSE06": 0.54, "DD-PBE0": 0.53, "r²SCAN": 0.71, "PBEsol": 0.75}, "principal_values_in_HSE06_MHz": [-26.2, -25.8, -24.4], "axis_of_b_in_HSE06": "-0.18 -0.18 0.97", "quadrupole_coupling_eQVzz/h_MHz": {"HSE06": 19.4, "DD-PBE0": 19.4, "r²SCAN": 19.0, "PBEsol": 18.9}, "η_in_HSE06": 0.91}], "agreement_between_methods": {"about": "Each is against HSE06. The overlap is 1 − Σ|s − s′|/Σ(|s| + |s′|) over all atoms, and is 1 where their spins are the same. The counts and the mean are over the shells above that have a principal value of 5 MHz or more in HSE06, and the mean is of the changes' sizes, in the principal value whose axis lies nearest to that of HSE06's largest. DD-PBE0 has nearly HSE06's share of exact exchange in this host, so their agreement is little test.", "DD-PBE0": {"overlap_of_the_atoms'_spins": 0.99, "shells_with_the_same_sign_of_a": "7 of 7", "same_strongest_shell": true, "mean_change_in_the_largest_principal_value_percent": 2}, "r²SCAN": {"overlap_of_the_atoms'_spins": 0.91, "shells_with_the_same_sign_of_a": "7 of 7", "same_strongest_shell": true, "mean_change_in_the_largest_principal_value_percent": 11}, "PBEsol": {"overlap_of_the_atoms'_spins": 0.81, "shells_with_the_same_sign_of_a": "7 of 7", "same_strongest_shell": true, "mean_change_in_the_largest_principal_value_percent": 14}}, "host_crystal": {"space_group": "C2/m", "primitive_cell_Å": ["0.0000 3.0398 0.0000", "-1.3888 0.0000 5.6410", "6.1283 -1.5199 0.0022"], "supercell_matrix": [[-2, -2, -1], [-4, 1, 0], [1, -1, -2]], "nearest_image_Å": 12.6}, "run_times": ["a rough start in PBEsol or PBEsol+U, an HSE06 relaxation, and the couplings in HSE06 and then in the three other methods, in VASP (170 atoms): 6,441 s on 32 vCPUs (Intel Xeon)."]}